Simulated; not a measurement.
{"formula": "CsRb2PdCl5", "space_group": "P4/mbm", "property": "band gap", "method": {"name": "HSE06, without phonons or spin–orbit coupling, but for the values that name the coupling", "program": "dft", "known_error": "We have no test on such crystals, and in our tests on nine compounds of Pd, Pt or Ir without moments, none an oxide, fluoride or chloride, HSE06 missed the measured gap by 0.3 eV on average, either way."}, "notes": ["If this gap lies between the filled and the empty d levels of Pd, excitations within that shell can absorb light far below it."], "values": {"band_gap_eV": 3.36, "gap_type": "indirect", "valence_top_at": "M", "conduction_bottom_at": "A", "least_direct_gap_eV": 3.42, "least_direct_gap_at": "Z", "band_gap_with_spin_orbit_eV": 3.32}, "structure": {"cell": {"a": 8.603, "c": 7.458}, "sites": [["Cs", "2a", 0, 0, 0], ["Rb", "4h", 0.1646, 0.6646, 0.5], ["Pd", "2d", 0, 0.5, 0], ["Cl", "2b", 0, 0, 0.5], ["Cl", "8k", 0.3645, 0.8645, 0.2162]], "relaxed_in": "r²SCAN+rVV10", "starting_structure": "a guess, made by putting other elements into another crystal's structure, and relaxing or resizing it with learned potentials"}, "ground_state": {"method": "r²SCAN+rVV10", "program": "dft", "energy_above_hull_meV_per_atom": 0, "band_gap_eV": 2.08, "magnetic_order": "none"}, "notes_on_the_results": {"notes": ["The gap with spin–orbit coupling is HSE06's, less the 0.04 eV that the coupling takes from the gap in r²SCAN on this structure."]}, "run_times": {"this_property": ["HSE06 single point with band energies (18 atoms, 3×3×3 k-mesh, bands at 6 k-points): 73 s on 16 vCPUs (Intel Xeon).", "r²SCAN single point, 2 runs (18 atoms): 20 s (3×3×3 k-mesh) and 33 s (72 k-points) on 4 vCPUs (Intel Xeon).", "r²SCAN single point with band energies, 2 runs (18 atoms, 3×3×3 k-mesh, bands at 28 k-points): 12 s each on 16 vCPUs (Intel Xeon).", "r²SCAN+SOC single point with band energies (18 atoms, 3×3×3 k-mesh, with a search for the band edges over many further k-points): 29 s on 16 vCPUs (Intel Xeon).", "Together these used 37 vCPU-minutes.", "Of these, the runs added for a study of the band edges with spin–orbit coupling (methods run: r²SCAN, r²SCAN+SOC) used 18 vCPU-minutes.", "A calculation may also rest on runs that weren't added for it."]}}